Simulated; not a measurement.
{"material": "monolayer Sb₂Te₃ on 1T-TaSe₂", "family": "contacts to monolayer semiconductors", "design": {"channel": "Sb2Te3", "contact": "1T-TaSe2", "face": null}, "system": "monolayer Sb₂Te₃ on 1T-TaSe₂", "channel": "Sb₂Te₃", "contact": "1T-TaSe₂", "contact_structure": "1T", "contact_face": "(0001)", "method": "One unstrained sheet on a slab of the contact, relaxed in r²SCAN+rVV10 by our DFT code, with 0.1 eV of Gaussian smearing, from a structure that the learned potential PET-MAD had chosen and relaxed. The Fermi level and the electrostatic potential are from r²SCAN+rVV10 single points in our DFT code. The work of separation is from r²SCAN+rVV10 single points on the whole and its two parts, in our DFT code. The free sheet's HSE06 band edges, from our DFT code, with corrections for spin–orbit coupling and the k-mesh from r²SCAN+rVV10 in VASP 6.6.1 (our patched build), are placed by the electrostatic potential at the sheet's innermost atoms. The values are the cells' weighted mean. The contact's top face has distorted and its underside hasn't, so the change in the vacuum level is counted from that top face, with the sheet removed and the contact's atoms left in place. That face's work function is from a single point on each bare slab, in r²SCAN+rVV10 in our DFT code, and wasn't checked against experiment.", "check_against_measurements": {"summary": "Against published spectra of 18 monolayers on clean conductors (such as those of Bruix et al.), hole barriers were 0.20 eV off (root mean square, and 0.64 at worst), and the change from one channel to another 0.13 eV off, while three monolayer transistors' electron barriers (Xing et al. and Liu et al.) were 0.16 to 0.63 eV under the calculated ones. The change from one contact to another is much less sure: in those spectra it was 0.23 eV off, no better than predicting no change (0.20), and in devices, mostly of thicker flakes that were calculated as one sheet, it was 0.34 eV off against 0.42, a gain that rests on one laboratory's series, with only 5 of 14 large calculated changes measured at half their size or more. One more measured contact gave no result, as its relaxation didn't settle. A later comparison, with one spectrum each of MoSSe, WSSe, PtTe₂, phosphorene, arsenene and PbI₂ (such as that of Sakano et al.), was worse: their hole barriers were 0.38 eV off (0.73 for phosphorene), and a change of channel 0.41 eV, against 0.73 for predicting none. Beyond those, only the dichalcogenides of Mo and W, PtSe₂, InSe and GaSe were compared. The other properties, the metallic compounds and most of the other contacts weren't.", "properties": {"electron barrier": {"bar": "missed, with an error of 0.23 eV in a change of contact in spectra, against 0.20 for predicting no change, though it met the bar in devices and, over all the spectra, for a change of channel", "least_change_taken_as_resolved": "0.45 eV"}, "hole barrier": {"bar": "missed, with an error of 0.23 eV in a change of contact in spectra, against 0.20 for predicting no change, though it met the bar in devices and, over all the spectra, for a change of channel", "least_change_taken_as_resolved": "0.45 eV"}}, "failed": {"a barrier's change between two contacts, against spectra": "an error in a change of 0.23 eV, against a bar of 0.40 and 0.20 for predicting no change, though it beat that against devices"}}, "limits": "This is an ideal, clean and static contact to an undoped sheet, unlike a metal that is evaporated straight onto one. The free sheet's edges are moved rigidly, which leaves out the contact's screening of the gap and the mixing of their states. Barriers read from transistors can be far lower. Only pure Fe, Co and Ni have spin, and no charge density wave is looked for, though a contact's free top layer can relax into one. The sheet can shift one thin slab's work function by up to about 0.3 eV.", "definitions": "The electron barrier is the sheet's conduction edge less the Fermi level, and the hole barrier the Fermi level less its valence edge. The spacing is between the two facing planes of atoms. The work of separation parts the two without letting either relax.", "free_sheet": {"structure": "quintuple layer", "lattice_A": [4.263, 4.263], "ionisation_energy_eV": 5.16, "electron_affinity_eV": 4.426}, "values": {"electron_barrier_eV": 0.417, "hole_barrier_eV": 0.317, "work_function_of_slab_underside_eV": 4.849, "work_function_of_bare_top_face_eV": 5.191, "vacuum_level_change_on_adding_sheet_eV": -0.334, "rigid_work_of_separation_J_per_m2": 0.293, "spacing_between_outer_planes_A": 3.375}, "cells": [{"contact_thickness": "2 layers", "contact_strains": [0.0175, 0.0175], "area_A2": 141.67, "weight": 0.616, "values": {"electron_barrier_eV": 0.438, "hole_barrier_eV": 0.296, "work_function_of_slab_underside_eV": 4.858, "work_function_of_bare_top_face_eV": 5.245, "vacuum_level_change_on_adding_sheet_eV": -0.372, "rigid_work_of_separation_J_per_m2": 0.295, "spacing_between_outer_planes_A": 3.354}, "largest_force_eV_per_A": 0.023, "structure_from_learned_potential": {"cell_A": [[12.79, 0.0, 0.0], [-6.395, 11.076, 0.0], [0.0, 0.0, 34.468]], "symbols": ["Sb", "Sb", "Te", "Te", "Te", "Sb", "Sb", "Te", "Te", "Te", "Sb", "Sb", "Te", "Te", "Te", "Sb", "Sb", "Te", "Te", "Te", "Sb", "Sb", "Te", "Te", "Te", "Sb", "Sb", "Te", "Te", "Te", "Sb", "Sb", "Te", "Te", "Te", "Sb", "Sb", "Te", "Te", "Te", "Sb", "Sb", "Te", "Te", "Te", "Se", "Se", "Se", "Se", "Se", "Se", "Se", "Se", "Se", "Se", "Se", "Se", "Se", "Ta", "Ta", "Ta", "Ta", "Ta", "Ta", "Ta", "Ta", "Ta", "Ta", "Ta", "Ta", "Ta", "Se", "Se", "Se", "Se", "Se", "Se", "Se", "Se", "Se", "Se", "Se", "Se", "Se", "Se", "Se", "Se", "Se", "Se", "Se", "Se", "Se", "Se", "Se", "Se", "Se", "Se", "Ta", "Ta", "Ta", "Ta", "Ta", "Ta", "Ta", "Ta", "Ta", "Ta", "Ta", "Ta", "Ta", "Se", "Se", "Se", "Se", "Se", "Se", "Se", "Se", "Se", "Se", "Se", "Se", "Se"], "positions_A": [[10.809, 0.494, 21.76], [10.806, 2.954, 25.758], [12.93, 1.727, 23.768], [10.805, 0.495, 27.465], [10.833, 2.97, 20.069], [8.679, 4.192, 21.77], [8.672, 6.646, 25.76], [10.813, 5.419, 23.767], [8.67, 4.185, 27.467], [8.678, 6.638, 20.067], [6.539, 7.879, 21.766], [6.541, 10.336, 25.759], [8.672, 9.105, 23.767], [6.548, 7.882, 27.467], [6.545, 10.319, 20.061], [15.072, 0.49, 21.768], [15.069, 2.952, 25.757], [17.192, 1.724, 23.769], [15.069, 0.5, 27.468], [15.092, 2.948, 20.067], [12.947, 4.181, 21.774], [12.936, 6.647, 25.76], [15.074, 5.429, 23.771], [12.931, 4.19, 27.466], [12.955, 6.653, 20.072], [10.808, 7.878, 21.762], [10.803, 10.339, 25.759], [12.934, 9.117, 23.767], [10.805, 7.88, 27.466], [10.798, 10.348, 20.069], [19.337, 0.501, 21.766], [19.332, 2.957, 25.756], [21.467, 1.72, 23.767], [19.333, 0.489, 27.465], [19.332, 2.981, 20.067], [17.202, 4.188, 21.774], [17.197, 6.647, 25.758], [19.341, 5.413, 23.769], [17.2, 4.187, 27.464], [17.186, 6.64, 20.066], [15.068, 7.881, 21.769], [15.065, 10.34, 25.758], [17.209, 9.116, 23.768], [15.072, 7.877, 27.467], [15.051, 10.352, 20.062], [0.052, 0.029, 16.465], [3.5, 0.812, 16.604], [0.935, 3.493, 16.611], [-1.518, 5.988, 16.81], [-3.886, 8.516, 16.798], [6.824, 1.588, 16.606], [4.429, 4.238, 16.98], [1.922, 6.76, 16.602], [-0.513, 9.29, 16.803], [10.254, 2.58, 16.482], [7.862, 5.15, 16.594], [5.526, 7.638, 16.606], [2.963, 10.138, 16.46], [1.722, 1.677, 15.099], [4.851, 2.518, 15.106], [2.732, 4.724, 15.113], [-0.271, 7.423, 15.008], [-2.387, 9.654, 15.008], [7.987, 3.174, 15.086], [5.709, 5.448, 15.109], [3.564, 7.871, 15.101], [0.742, 10.476, 14.982], [-1.113, 4.32, 14.979], [-3.246, 6.712, 15.009], [7.253, 9.016, 14.971], [10.819, 0.608, 14.942], [-0.457, 2.08, 13.515], [2.992, 2.88, 13.306], [0.557, 5.425, 13.509], [-1.967, 7.939, 13.155], [-4.334, 10.576, 13.464], [6.32, 3.679, 13.292], [3.966, 6.166, 13.314], [1.502, 8.665, 13.472], [5.345, 0.293, 13.51], [9.722, 4.57, 13.469], [7.387, 7.013, 13.513], [4.982, 9.578, 13.541], [8.749, 1.092, 13.519], [0.0, 0.0, 10.204], [3.443, 0.852, 10.204], [0.984, 3.408, 10.204], [-1.476, 5.964, 10.204], [-3.935, 8.52, 10.204], [6.887, 1.704, 10.204], [4.427, 4.26, 10.204], [1.968, 6.816, 10.204], [-0.492, 9.372, 10.204], [10.33, 2.556, 10.204], [7.871, 5.112, 10.204], [5.411, 7.668, 10.204], [2.952, 10.224, 10.204], [1.476, 1.42, 8.602], [4.919, 2.272, 8.602], [2.46, 4.828, 8.602], [0.0, 7.384, 8.602], [-2.46, 9.94, 8.602], [8.363, 3.124, 8.602], [5.903, 5.68, 8.602], [3.443, 8.236, 8.602], [0.984, 10.792, 8.602], [-0.984, 3.976, 8.602], [-3.443, 6.532, 8.602], [6.887, 9.088, 8.602], [10.822, 0.568, 8.602], [-0.492, 1.988, 7.0], [2.952, 2.84, 7.0], [0.492, 5.396, 7.0], [-1.968, 7.952, 7.0], [-4.427, 10.508, 7.0], [6.395, 3.692, 7.0], [3.935, 6.248, 7.0], [1.476, 8.804, 7.0], [5.411, 0.284, 7.0], [9.838, 4.544, 7.0], [7.379, 7.1, 7.0], [4.919, 9.656, 7.0], [8.855, 1.136, 7.0]]}, "structure_after_dft": {"cell_A": [[12.79, 0.0, 0.0], [-6.395, 11.076, 0.0], [0.0, 0.0, 34.468]], "symbols": ["Sb", "Sb", "Te", "Te", "Te", "Sb", "Sb", "Te", "Te", "Te", "Sb", "Sb", "Te", "Te", "Te", "Sb", "Sb", "Te", "Te", "Te", "Sb", "Sb", "Te", "Te", "Te", "Sb", "Sb", "Te", "Te", "Te", "Sb", "Sb", "Te", "Te", "Te", "Sb", "Sb", "Te", "Te", "Te", "Sb", "Sb", "Te", "Te", "Te", "Se", "Se", "Se", "Se", "Se", "Se", "Se", "Se", "Se", "Se", "Se", "Se", "Se", "Ta", "Ta", "Ta", "Ta", "Ta", "Ta", "Ta", "Ta", "Ta", "Ta", "Ta", "Ta", "Ta", "Se", "Se", "Se", "Se", "Se", "Se", "Se", "Se", "Se", "Se", "Se", "Se", "Se", "Se", "Se", "Se", "Se", "Se", "Se", "Se", "Se", "Se", "Se", "Se", "Se", "Se", "Ta", "Ta", "Ta", "Ta", "Ta", "Ta", "Ta", "Ta", "Ta", "Ta", "Ta", "Ta", "Ta", "Se", "Se", "Se", "Se", "Se", "Se", "Se", "Se", "Se", "Se", "Se", "Se", "Se"], "positions_A": [[10.809, 0.497, 21.684], [10.815, 2.962, 25.662], [12.935, 1.733, 23.667], [10.809, 0.5, 27.359], [10.832, 2.976, 19.991], [8.678, 4.203, 21.679], [8.679, 6.651, 25.662], [10.817, 5.423, 23.669], [8.676, 4.189, 27.359], [8.682, 6.642, 19.971], [6.541, 7.884, 21.677], [6.544, 10.339, 25.662], [8.674, 9.108, 23.667], [6.55, 7.886, 27.36], [6.548, 10.319, 19.979], [15.079, 0.492, 21.675], [15.076, 2.958, 25.655], [17.194, 1.73, 23.678], [15.071, 0.502, 27.359], [15.09, 2.949, 19.967], [12.949, 4.188, 21.683], [12.942, 6.654, 25.663], [15.078, 5.431, 23.681], [12.937, 4.194, 27.358], [12.955, 6.664, 19.975], [10.809, 7.884, 21.665], [10.806, 10.347, 25.662], [12.937, 9.122, 23.667], [10.809, 7.884, 27.362], [10.793, 10.348, 19.973], [19.338, 0.503, 21.676], [19.336, 2.965, 25.656], [21.466, 1.724, 23.666], [19.335, 0.496, 27.358], [19.337, 2.986, 19.968], [17.204, 4.193, 21.665], [17.201, 6.652, 25.659], [19.339, 5.415, 23.679], [17.204, 4.191, 27.356], [17.184, 6.645, 19.968], [15.063, 7.884, 21.678], [15.068, 10.349, 25.661], [17.211, 9.116, 23.67], [15.075, 7.885, 27.36], [15.048, 10.352, 19.978], [0.043, 0.029, 16.443], [3.517, 0.814, 16.579], [0.949, 3.462, 16.575], [-1.51, 5.982, 16.791], [-3.898, 8.522, 16.773], [6.848, 1.626, 16.58], [4.423, 4.249, 16.926], [1.914, 6.765, 16.56], [-0.498, 9.311, 16.784], [10.269, 2.594, 16.474], [7.862, 5.167, 16.561], [5.491, 7.648, 16.593], [2.965, 10.172, 16.43], [1.708, 1.605, 15.075], [4.867, 2.543, 15.062], [2.732, 4.726, 15.066], [-0.264, 7.437, 15.007], [-2.386, 9.667, 15.005], [8.053, 3.189, 15.054], [5.698, 5.464, 15.063], [3.537, 7.949, 15.072], [0.791, 10.514, 14.965], [-1.087, 4.283, 14.96], [-3.237, 6.703, 15.003], [7.19, 9.022, 14.956], [10.829, 0.673, 14.898], [-0.445, 2.083, 13.457], [2.985, 2.867, 13.285], [0.559, 5.429, 13.487], [-1.97, 7.947, 13.173], [-4.347, 10.55, 13.426], [6.338, 3.689, 13.267], [3.956, 6.195, 13.291], [1.483, 8.694, 13.419], [5.349, 0.307, 13.505], [9.755, 4.575, 13.424], [7.382, 7.013, 13.498], [4.973, 9.597, 13.515], [8.758, 1.109, 13.473], [0.0, 0.0, 10.354], [3.443, 0.852, 10.354], [0.984, 3.408, 10.354], [-1.476, 5.964, 10.354], [-3.935, 8.52, 10.354], [6.887, 1.704, 10.354], [4.427, 4.26, 10.354], [1.968, 6.816, 10.354], [-0.492, 9.372, 10.354], [10.33, 2.556, 10.354], [7.871, 5.112, 10.354], [5.411, 7.668, 10.354], [2.952, 10.224, 10.354], [1.476, 1.42, 8.751], [4.919, 2.272, 8.751], [2.46, 4.828, 8.751], [0.0, 7.384, 8.751], [-2.46, 9.94, 8.751], [8.363, 3.124, 8.751], [5.903, 5.68, 8.751], [3.443, 8.236, 8.751], [0.984, 10.792, 8.751], [-0.984, 3.976, 8.751], [-3.443, 6.532, 8.751], [6.887, 9.088, 8.751], [10.822, 0.568, 8.751], [-0.492, 1.988, 7.138], [2.952, 2.84, 7.138], [0.492, 5.396, 7.138], [-1.968, 7.952, 7.138], [-4.427, 10.508, 7.138], [6.395, 3.692, 7.138], [3.935, 6.248, 7.138], [1.476, 8.804, 7.138], [5.411, 0.284, 7.138], [9.838, 4.544, 7.138], [7.379, 7.1, 7.138], [4.919, 9.656, 7.138], [8.855, 1.136, 7.138]]}}, {"contact_thickness": "2 layers", "contact_strains": [-0.0281, -0.0281], "area_A2": 188.89, "weight": 0.384, "values": {"electron_barrier_eV": 0.384, "hole_barrier_eV": 0.35, "work_function_of_slab_underside_eV": 4.835, "work_function_of_bare_top_face_eV": 5.103, "vacuum_level_change_on_adding_sheet_eV": -0.272, "rigid_work_of_separation_J_per_m2": 0.29, "spacing_between_outer_planes_A": 3.41}, "largest_force_eV_per_A": 0.028, "structure_from_learned_potential": {"cell_A": [[0.0, 14.769, 0.0], [-12.79, -7.384, 0.0], [0.0, 0.0, 34.828]], "symbols": ["Sb", "Sb", "Te", "Te", "Te", "Sb", "Sb", "Te", "Te", "Te", "Sb", "Sb", "Te", "Te", "Te", "Sb", "Sb", "Te", "Te", "Te", "Sb", "Sb", "Te", "Te", "Te", "Sb", "Sb", "Te", "Te", "Te", "Sb", "Sb", "Te", "Te", "Te", "Sb", "Sb", "Te", "Te", "Te", "Sb", "Sb", "Te", "Te", "Te", "Sb", "Sb", "Te", "Te", "Te", "Sb", "Sb", "Te", "Te", "Te", "Sb", "Sb", "Te", "Te", "Te", "Se", "Se", "Se", "Se", "Se", "Se", "Se", "Se", "Se", "Se", "Se", "Se", "Se", "Se", "Se", "Se", "Se", "Se", "Se", "Ta", "Ta", "Ta", "Ta", "Ta", "Ta", "Ta", "Ta", "Ta", "Ta", "Ta", "Ta", "Ta", "Ta", "Ta", "Ta", "Ta", "Ta", "Ta", "Se", "Se", "Se", "Se", "Se", "Se", "Se", "Se", "Se", "Se", "Se", "Se", "Se", "Se", "Se", "Se", "Se", "Se", "Se", "Se", "Se", "Se", "Se", "Se", "Se", "Se", "Se", "Se", "Se", "Se", "Se", "Se", "Se", "Se", "Se", "Se", "Se", "Se", "Ta", "Ta", "Ta", "Ta", "Ta", "Ta", "Ta", "Ta", "Ta", "Ta", "Ta", "Ta", "Ta", "Ta", "Ta", "Ta", "Ta", "Ta", "Ta", "Se", "Se", "Se", "Se", "Se", "Se", "Se", "Se", "Se", "Se", "Se", "Se", "Se", "Se", "Se", "Se", "Se", "Se", "Se"], "positions_A": [[-16.041, -2.384, 22.135], [-16.041, 0.072, 26.115], [-13.908, -1.154, 24.131], [-16.046, -2.382, 27.823], [-16.054, 0.064, 20.431], [-11.776, -2.388, 22.12], [-11.782, 0.069, 26.118], [-9.648, -1.158, 24.134], [-11.782, -2.388, 27.828], [-11.777, 0.071, 20.424], [-13.91, 1.3, 22.124], [-13.914, 3.763, 26.111], [-11.783, 2.533, 24.124], [-13.915, 1.308, 27.824], [-13.898, 3.746, 20.419], [-16.042, 4.996, 22.11], [-16.045, 7.454, 26.112], [-13.913, 6.221, 24.11], [-16.044, 4.998, 27.821], [-16.037, 7.481, 20.419], [-9.643, 1.302, 22.129], [-9.652, 3.761, 26.118], [-7.513, 2.532, 24.125], [-9.644, 1.303, 27.824], [-9.624, 3.754, 20.431], [-11.771, 4.987, 22.126], [-11.785, 7.459, 26.115], [-9.654, 6.226, 24.123], [-11.785, 4.992, 27.82], [-11.755, 7.453, 20.43], [-13.905, 8.692, 22.121], [-13.912, 11.149, 26.118], [-11.782, 9.921, 24.13], [-13.913, 8.686, 27.824], [-13.903, 11.156, 20.424], [-5.379, 1.315, 22.128], [-5.386, 3.762, 26.118], [-3.247, 2.534, 24.122], [-5.38, 1.303, 27.821], [-5.382, 3.792, 20.433], [-7.513, 4.996, 22.147], [-7.521, 7.457, 26.118], [-5.382, 6.232, 24.123], [-7.517, 4.995, 27.822], [-7.529, 7.447, 20.433], [-9.646, 8.685, 22.136], [-9.653, 11.15, 26.117], [-7.516, 9.926, 24.126], [-9.654, 8.683, 27.823], [-9.643, 11.152, 20.427], [-5.393, 8.686, 22.13], [-5.387, 11.149, 26.113], [-3.257, 9.927, 24.113], [-5.389, 8.693, 27.82], [-5.408, 11.144, 20.42], [-7.518, 12.382, 22.124], [-7.521, 14.835, 26.115], [-5.376, 13.616, 24.114], [-7.516, 12.38, 27.824], [-7.518, 14.859, 20.429], [-11.432, -4.24, 17.123], [-8.117, -3.95, 16.899], [-10.152, -1.171, 17.122], [-12.054, 1.563, 16.894], [-6.744, -0.752, 16.873], [-8.703, 1.923, 16.967], [-10.75, 4.672, 17.014], [-3.361, -0.365, 16.765], [-5.414, 2.348, 17.013], [-7.412, 5.048, 17.129], [-9.478, 7.735, 16.974], [0.015, -0.011, 16.864], [-2.064, 2.772, 16.886], [-4.051, 5.49, 16.969], [-6.08, 8.129, 17.028], [-0.653, 5.786, 17.126], [-2.722, 8.535, 16.879], [-4.749, 11.274, 16.779], [-1.338, 11.641, 16.769], [-10.003, -3.018, 15.305], [-6.754, -2.674, 15.264], [-8.78, -0.117, 15.311], [-10.302, 2.838, 15.266], [-5.235, 0.604, 15.206], [-7.17, 3.265, 15.285], [-9.081, 5.736, 15.287], [-1.647, 0.948, 15.258], [-4.05, 3.646, 15.268], [-5.986, 6.156, 15.292], [-7.888, 8.667, 15.275], [-11.196, -5.961, 15.31], [-0.302, 3.944, 15.304], [-2.255, 6.454, 15.317], [-4.67, 9.162, 15.222], [-11.929, -0.543, 15.307], [-1.058, 9.489, 15.271], [-3.153, 12.427, 15.158], [-12.343, 5.377, 15.204], [-11.672, -2.329, 13.475], [-8.391, -1.932, 13.528], [-10.386, 0.795, 13.629], [-12.302, 3.448, 13.622], [-7.066, 1.187, 13.656], [-8.921, 3.898, 13.471], [-10.931, 6.682, 13.653], [-3.583, 1.617, 13.62], [-5.65, 4.324, 13.474], [-7.654, 6.945, 13.478], [-9.609, -5.013, 13.627], [-0.182, 2.007, 13.53], [-2.234, 4.61, 13.634], [-4.237, 7.291, 13.667], [-6.356, 10.085, 13.626], [-0.875, 7.702, 13.534], [-2.932, 10.417, 13.639], [-5.006, -1.52, 13.636], [-1.517, 13.629, 13.635], [-11.444, -4.275, 10.366], [-8.078, -3.886, 10.366], [-10.097, -1.166, 10.366], [-12.117, 1.555, 10.366], [-6.732, -0.777, 10.366], [-8.751, 1.943, 10.366], [-10.77, 4.664, 10.366], [-3.366, -0.389, 10.366], [-5.385, 2.332, 10.366], [-7.405, 5.052, 10.366], [-9.424, 7.773, 10.366], [0.0, 0.0, 10.366], [-2.019, 2.72, 10.366], [-4.039, 5.441, 10.366], [-6.058, 8.162, 10.366], [-0.673, 5.83, 10.366], [-2.693, 8.55, 10.366], [-4.712, 11.271, 10.366], [-1.346, 11.659, 10.366], [-9.873, -3.109, 8.686], [-6.507, -2.72, 8.686], [-8.527, 0.0, 8.686], [-10.546, 2.72, 8.686], [-5.161, 0.389, 8.686], [-7.18, 3.109, 8.686], [-9.2, 5.83, 8.686], [-1.795, 0.777, 8.686], [-3.814, 3.498, 8.686], [-5.834, 6.218, 8.686], [-7.854, 8.939, 8.686], [-11.219, -6.218, 8.686], [-0.449, 3.886, 8.686], [-2.468, 6.607, 8.686], [-4.488, 9.328, 8.686], [-11.892, -0.389, 8.686], [-1.122, 9.716, 8.686], [-3.141, 12.437, 8.686], [-12.566, 5.441, 8.686], [-11.668, -2.332, 7.0], [-8.302, -1.943, 7.0], [-10.322, 0.777, 7.0], [-12.341, 3.498, 7.0], [-6.956, 1.166, 7.0], [-8.975, 3.886, 7.0], [-10.995, 6.607, 7.0], [-3.59, 1.555, 7.0], [-5.61, 4.275, 7.0], [-7.629, 6.996, 7.0], [-9.648, -5.052, 7.0], [-0.224, 1.943, 7.0], [-2.244, 4.664, 7.0], [-4.263, 7.384, 7.0], [-6.283, 10.105, 7.0], [-0.898, 7.773, 7.0], [-2.917, 10.493, 7.0], [-4.936, -1.555, 7.0], [-1.571, 13.603, 7.0]]}, "structure_after_dft": {"cell_A": [[0.0, 14.769, 0.0], [-12.79, -7.384, 0.0], [0.0, 0.0, 34.828]], "symbols": ["Sb", "Sb", "Te", "Te", "Te", "Sb", "Sb", "Te", "Te", "Te", "Sb", "Sb", "Te", "Te", "Te", "Sb", "Sb", "Te", "Te", "Te", "Sb", "Sb", "Te", "Te", "Te", "Sb", "Sb", "Te", "Te", "Te", "Sb", "Sb", "Te", "Te", "Te", "Sb", "Sb", "Te", "Te", "Te", "Sb", "Sb", "Te", "Te", "Te", "Sb", "Sb", "Te", "Te", "Te", "Sb", "Sb", "Te", "Te", "Te", "Sb", "Sb", "Te", "Te", "Te", "Se", "Se", "Se", "Se", "Se", "Se", "Se", "Se", "Se", "Se", "Se", "Se", "Se", "Se", "Se", "Se", "Se", "Se", "Se", "Ta", "Ta", "Ta", "Ta", "Ta", "Ta", "Ta", "Ta", "Ta", "Ta", "Ta", "Ta", "Ta", "Ta", "Ta", "Ta", "Ta", "Ta", "Ta", "Se", "Se", "Se", "Se", "Se", "Se", "Se", "Se", "Se", "Se", "Se", "Se", "Se", "Se", "Se", "Se", "Se", "Se", "Se", "Se", "Se", "Se", "Se", "Se", "Se", "Se", "Se", "Se", "Se", "Se", "Se", "Se", "Se", "Se", "Se", "Se", "Se", "Se", "Ta", "Ta", "Ta", "Ta", "Ta", "Ta", "Ta", "Ta", "Ta", "Ta", "Ta", "Ta", "Ta", "Ta", "Ta", "Ta", "Ta", "Ta", "Ta", "Se", "Se", "Se", "Se", "Se", "Se", "Se", "Se", "Se", "Se", "Se", "Se", "Se", "Se", "Se", "Se", "Se", "Se", "Se"], "positions_A": [[-16.039, -2.382, 22.047], [-16.035, 0.075, 26.024], [-13.906, -1.156, 24.046], [-16.04, -2.382, 27.72], [-16.049, 0.063, 20.334], [-11.776, -2.386, 22.028], [-11.777, 0.072, 26.024], [-9.645, -1.155, 24.05], [-11.776, -2.386, 27.725], [-11.78, 0.072, 20.338], [-13.909, 1.3, 22.035], [-13.91, 3.766, 26.019], [-11.782, 2.535, 24.034], [-13.912, 1.309, 27.722], [-13.901, 3.746, 20.337], [-16.041, 4.997, 22.041], [-16.039, 7.458, 26.022], [-13.907, 6.222, 24.02], [-16.039, 5.0, 27.72], [-16.03, 7.478, 20.338], [-9.643, 1.304, 22.042], [-9.648, 3.764, 26.026], [-7.512, 2.535, 24.031], [-9.64, 1.306, 27.722], [-9.627, 3.748, 20.34], [-11.766, 4.991, 22.038], [-11.778, 7.462, 26.024], [-9.647, 6.228, 24.029], [-11.778, 4.991, 27.719], [-11.754, 7.458, 20.338], [-13.901, 8.695, 22.038], [-13.903, 11.152, 26.024], [-11.775, 9.922, 24.044], [-13.907, 8.686, 27.721], [-13.897, 11.155, 20.339], [-5.38, 1.317, 22.037], [-5.379, 3.766, 26.026], [-3.244, 2.533, 24.029], [-5.373, 1.309, 27.72], [-5.373, 3.79, 20.342], [-7.511, 4.998, 22.047], [-7.514, 7.463, 26.028], [-5.38, 6.23, 24.03], [-7.512, 4.997, 27.718], [-7.531, 7.455, 20.339], [-9.643, 8.689, 22.047], [-9.645, 11.156, 26.023], [-7.51, 9.926, 24.035], [-9.647, 8.685, 27.721], [-9.642, 11.158, 20.341], [-5.392, 8.686, 22.034], [-5.38, 11.154, 26.021], [-3.256, 9.924, 24.025], [-5.386, 8.695, 27.719], [-5.407, 11.151, 20.337], [-7.519, 12.384, 22.038], [-7.515, 14.841, 26.023], [-5.375, 13.618, 24.026], [-7.51, 12.384, 27.722], [-7.523, 14.856, 20.336], [-11.451, -4.238, 17.115], [-8.138, -3.95, 16.872], [-10.141, -1.186, 17.124], [-12.042, 1.54, 16.867], [-6.751, -0.773, 16.843], [-8.702, 1.922, 16.95], [-10.743, 4.661, 16.968], [-3.368, -0.361, 16.73], [-5.405, 2.359, 16.967], [-7.414, 5.048, 17.174], [-9.478, 7.734, 16.952], [0.004, 0.009, 16.832], [-2.053, 2.791, 16.854], [-4.054, 5.491, 16.95], [-6.086, 8.129, 16.986], [-0.644, 5.8, 17.122], [-2.692, 8.532, 16.85], [-4.741, 11.258, 16.745], [-1.327, 11.645, 16.736], [-10.051, -3.014, 15.278], [-6.751, -2.712, 15.243], [-8.778, -0.116, 15.297], [-10.318, 2.799, 15.24], [-5.257, 0.599, 15.186], [-7.195, 3.319, 15.282], [-9.02, 5.734, 15.282], [-1.672, 0.971, 15.227], [-4.009, 3.657, 15.238], [-6.021, 6.106, 15.287], [-7.903, 8.694, 15.248], [-11.196, -5.953, 15.291], [-0.286, 3.991, 15.272], [-2.251, 6.45, 15.298], [-4.636, 9.136, 15.205], [-11.892, -0.588, 15.279], [-1.021, 9.504, 15.242], [-3.149, 12.428, 15.132], [-12.339, 5.41, 15.185], [-11.67, -2.331, 13.414], [-8.39, -1.935, 13.526], [-10.384, 0.781, 13.596], [-12.29, 3.467, 13.598], [-7.082, 1.207, 13.651], [-8.937, 3.904, 13.453], [-10.903, 6.686, 13.646], [-3.604, 1.616, 13.593], [-5.654, 4.306, 13.453], [-7.64, 6.951, 13.455], [-9.615, -5.006, 13.597], [-0.176, 2.011, 13.519], [-2.227, 4.613, 13.593], [-4.248, 7.26, 13.66], [-6.336, 10.065, 13.608], [-0.87, 7.694, 13.527], [-2.921, 10.41, 13.619], [-5.013, -1.526, 13.616], [-1.514, 13.639, 13.611], [-11.444, -4.275, 10.481], [-8.078, -3.886, 10.481], [-10.097, -1.166, 10.481], [-12.117, 1.555, 10.481], [-6.732, -0.777, 10.481], [-8.751, 1.943, 10.481], [-10.77, 4.664, 10.481], [-3.366, -0.389, 10.481], [-5.385, 2.332, 10.481], [-7.405, 5.052, 10.481], [-9.424, 7.773, 10.481], [0.0, 0.0, 10.481], [-2.019, 2.72, 10.481], [-4.039, 5.441, 10.481], [-6.058, 8.162, 10.481], [-0.673, 5.83, 10.481], [-2.693, 8.55, 10.481], [-4.712, 11.271, 10.481], [-1.346, 11.659, 10.481], [-9.873, -3.109, 8.809], [-6.507, -2.72, 8.809], [-8.527, 0.0, 8.809], [-10.546, 2.72, 8.809], [-5.161, 0.389, 8.809], [-7.18, 3.109, 8.809], [-9.2, 5.83, 8.809], [-1.795, 0.777, 8.809], [-3.814, 3.498, 8.809], [-5.834, 6.218, 8.809], [-7.854, 8.939, 8.809], [-11.219, -6.218, 8.809], [-0.449, 3.886, 8.809], [-2.468, 6.607, 8.809], [-4.488, 9.328, 8.809], [-11.892, -0.389, 8.809], [-1.122, 9.716, 8.809], [-3.141, 12.437, 8.809], [-12.566, 5.441, 8.809], [-11.668, -2.332, 7.127], [-8.302, -1.943, 7.127], [-10.322, 0.777, 7.127], [-12.341, 3.498, 7.127], [-6.956, 1.166, 7.127], [-8.975, 3.886, 7.127], [-10.995, 6.607, 7.127], [-3.59, 1.555, 7.127], [-5.61, 4.275, 7.127], [-7.629, 6.996, 7.127], [-9.648, -5.052, 7.127], [-0.224, 1.943, 7.127], [-2.244, 4.664, 7.127], [-4.263, 7.384, 7.127], [-6.283, 10.105, 7.127], [-0.898, 7.773, 7.127], [-2.917, 10.493, 7.127], [-4.936, -1.555, 7.127], [-1.571, 13.603, 7.127]]}}], "notes_on_the_results": {"notes": ["in the first cell, the contact's top layer has distorted, by up to 0.34 Å, as in a charge density wave that fits this cell or by the sheet's pull, while the slab's bottom was held flat, so the barriers include any change that this makes in the contact", "in the second cell, the contact's top layer has distorted, by up to 0.28 Å, as in a charge density wave that fits this cell or by the sheet's pull, while the slab's bottom was held flat, so the barriers include any change that this makes in the contact"]}, "run_times": ["starting structure from the learned potential PET-MAD, 2 runs (123 to 174 atoms): 99 to 112 s each on 16 vCPUs (AMD EPYC).", "r²SCAN+rVV10 relaxation in our DFT code, 2 runs (123 to 174 atoms): 1,783 to 3,294 s each on 60 vCPUs (AMD EPYC, Intel Xeon).", "r²SCAN+rVV10 single point in our DFT code, 2 runs (123 to 174 atoms): 346 to 376 s each on 60 vCPUs (AMD EPYC, Intel Xeon).", "r²SCAN+rVV10 single points on the whole and its two parts in our DFT code, 2 runs (123 to 174 atoms): 279 to 855 s each on 60 vCPUs (AMD EPYC).", "single point in r²SCAN+rVV10, in our DFT code (78 atoms): 334 s on 16 vCPUs (Intel Xeon).", "single point in r²SCAN+rVV10, in our DFT code (114 atoms): 160 s on 32 vCPUs (AMD EPYC)."]}